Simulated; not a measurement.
{"formula": "HgN3", "space_group": "P2_1/c", "property": "Bader charges", "method": {"name": "r²SCAN+rVV10, with Bader's analysis of the density", "program": "our DFT code", "known_error": "In our tests on over 100 crystals, our DFT code's and VASP's mean charges of an element differed by 0.01 e in the median, and by about 0.3 e at most, in perchlorates, where our DFT code's match a calculation with all the electrons."}, "notes": ["Sites are numbered by element in the order of the structure's list, and are given only where an element's atoms differ by 0.05 e or more.", "A Bader charge is not an oxidation state: in a salt it's usually smaller, and in an alloy it also counts how the atoms share the space.", "Our own script averages the atoms' charges, and gives any maximum of the density on a bond between two like atoms of a non-metal or metalloid to those atoms.", "The values leave out spin–orbit coupling.", "The remaining notes are on the crystal's structure and ground state.", "r²SCAN makes azides too stable beside N₂. So an azide can seem stable though the real one would release energy by giving off N₂.", "In a crystal of molecules, the gap in r²SCAN+rVV10 was typically 35 to 45% narrower than by G₀W₀ in our tests."], "values": {"mean_charges_e": {"Hg": 0.59, "N": -0.2}, "charges_of_unlike_sites_e": {"N1": -0.33, "N2": -0.19, "N3": -0.07}, "mean_basin_volumes_Å3": {"Hg": 24.2, "N": 13.0}}, "structure": {"cell": {"a": 3.476, "b": 12.488, "c": 6.207, "beta": 110.49}, "sites": [["Hg", "4e", 0.0927, 0.0383, 0.2027], ["N", "4e", 0.2385, 0.1008, 0.5498], ["N", "4e", 0.383, 0.189, 0.5931], ["N", "4e", 0.5267, 0.2278, 0.1451]], "relaxed_in": "r²SCAN+rVV10", "starting_structure": "a measured one from the Crystallography Open Database"}, "ground_state": {"method": "r²SCAN+rVV10", "program": "our DFT code", "energy_above_hull_meV_per_atom": 567, "magnetic_order": "none"}, "run_times": {"this_property": ["Our DFT code, r²SCAN+rVV10 single point with Bader charges (16 atoms, 160 k-points): 15 s on 16 vCPUs (Intel Xeon)."]}}